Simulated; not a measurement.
{"series": "ZnO with n Cd on cation sites, in a cell of 48 formula units, as a film at 0% strain", "what_changes": "the number n", "about": "These values are gathered from the members' own records, and the series may have further members that aren't given here. A pair of members is compared in the methods that have both. The methods disagree on it if two put it in opposite orders, each by more than any stated margin, and it's otherwise too close to tell if one is within that margin. Signs are counted likewise. A percentage is null where the mean size is within the margin. Agreement between methods doesn't show that they're right.", "quantities": [{"quantity": "the wurtzite phase's gap, in eV", "methods_and_checks": ["DFT, from structures that the learned potential PET-MAD proposed. Each semilocal functional has its own relaxations, and any other method is a single point on those of r²SCAN+rVV10. A film is a bulk cell, strained from its own composition's stress-free wurtzite phase. The gap counts a defect's level. The nearest checks against measurements follow. The HSE06 gap, against AlScN, AlBN, AlYN and ZnMgO films: 12% off on 13 values (mark 10%); the changes are 39% off; 7 of 8 go the right way. This missed our marks."], "members": [{"member": "n = 0 (Zn48O48)", "r²SCAN+rVV10": 1.21, "r²SCAN": 1.26, "PBEsol": 0.72, "LDA": 0.81, "HSE06": 2.57, "G₀W₀@r²SCAN": 3.09}, {"member": "n = 4 (Zn44Cd4O48)", "r²SCAN+rVV10": 1.04, "r²SCAN": 1.08, "PBEsol": 0.56, "LDA": 0.64, "HSE06": 2.35}, {"member": "n = 12 (Zn36Cd12O48)", "r²SCAN+rVV10": 0.76, "r²SCAN": 0.81, "PBEsol": 0.31, "LDA": 0.36, "HSE06": 2.0}], "agreement": {"margin": 0.03, "all methods": {"on_each_member's_sign": {"agree": 3, "disagree": 0}, "on_each_pair's_order": {"agree": 3, "disagree": 0}}, "r²SCAN against r²SCAN+rVV10": {"on_each_member's_sign": {"agree": 3, "disagree": 0}, "on_each_pair's_order": {"agree": 3, "disagree": 0}, "mean_difference": 0.0467, "mean_absolute_difference_as_percent_of_the_mean_size": 4.7, "mean_absolute_difference_in_changes_between_members_as_percent_of_their_mean_size": 2.2}, "PBEsol against r²SCAN+rVV10": {"on_each_member's_sign": {"agree": 3, "disagree": 0}, "on_each_pair's_order": {"agree": 3, "disagree": 0}, "mean_difference": -0.473, "mean_absolute_difference_as_percent_of_the_mean_size": 47.2, "mean_absolute_difference_in_changes_between_members_as_percent_of_their_mean_size": 8.9}, "LDA against r²SCAN+rVV10": {"on_each_member's_sign": {"agree": 3, "disagree": 0}, "on_each_pair's_order": {"agree": 3, "disagree": 0}, "mean_difference": -0.4, "mean_absolute_difference_as_percent_of_the_mean_size": 39.9, "mean_absolute_difference_in_changes_between_members_as_percent_of_their_mean_size": 0.0}, "HSE06 against r²SCAN+rVV10": {"on_each_member's_sign": {"agree": 3, "disagree": 0}, "on_each_pair's_order": {"agree": 3, "disagree": 0}, "mean_difference": 1.3, "mean_absolute_difference_as_percent_of_the_mean_size": 129.9, "mean_absolute_difference_in_changes_between_members_as_percent_of_their_mean_size": 26.7}}}, {"quantity": "the barrier to uniform reversal by the layered hexagonal structure, in meV per formula unit", "methods_and_checks": ["DFT, from structures that the learned potential PET-MAD proposed. Each semilocal functional has its own relaxations, and any other method is a single point on those of r²SCAN+rVV10. A film is a bulk cell, strained from its own composition's stress-free wurtzite phase. A barrier is its top over the starting state, so it leaves out the larger climb from any lower structure on the way. Barriers have no measured values. The nearest checks against measurements follow, for r²SCAN+rVV10. The steepest slope of a uniform reversal's energy against its polarisation, in stress-free cells, against alloy films' coercive fields: 4.0 times as large on 9 values (mark 50%). This missed our marks. In clamped AlScN it's 6 times. Films switch by nuclei and moving walls. That slope's relative changes, against those of coercive fields: the changes are 39% off; 12 of 14 go the right way. This met our marks."], "members": [{"member": "n = 0 (Zn48O48)", "r²SCAN+rVV10": 251.5, "r²SCAN": 249.1, "PBEsol": 247.0, "LDA": 268.8, "HSE06": 286.3, "RPA@r²SCAN": 278.1}, {"member": "n = 4 (Zn44Cd4O48)", "r²SCAN+rVV10": 245.5, "r²SCAN": 243.0, "PBEsol": 241.4, "LDA": 262.6, "HSE06": 279.7}, {"member": "n = 12 (Zn36Cd12O48)", "r²SCAN+rVV10": 217.3, "r²SCAN": 226.7, "PBEsol": 225.9, "LDA": 241.9, "HSE06": 284.7}], "agreement": {"margin": 2.0, "all methods": {"on_each_member's_sign": {"agree": 3, "disagree": 0}, "on_each_pair's_order": {"agree": 1, "disagree": 1, "too_close_to_tell": 1}}, "r²SCAN against r²SCAN+rVV10": {"on_each_member's_sign": {"agree": 3, "disagree": 0}, "on_each_pair's_order": {"agree": 3, "disagree": 0}, "mean_difference": 1.5, "mean_absolute_difference_as_percent_of_the_mean_size": 2.0, "mean_absolute_difference_in_changes_between_members_as_percent_of_their_mean_size": 34.8}, "PBEsol against r²SCAN+rVV10": {"on_each_member's_sign": {"agree": 3, "disagree": 0}, "on_each_pair's_order": {"agree": 3, "disagree": 0}, "mean_difference": 0.0, "mean_absolute_difference_as_percent_of_the_mean_size": 2.4, "mean_absolute_difference_in_changes_between_members_as_percent_of_their_mean_size": 38.3}, "LDA against r²SCAN+rVV10": {"on_each_member's_sign": {"agree": 3, "disagree": 0}, "on_each_pair's_order": {"agree": 3, "disagree": 0}, "mean_difference": 19.7, "mean_absolute_difference_as_percent_of_the_mean_size": 8.3, "mean_absolute_difference_in_changes_between_members_as_percent_of_their_mean_size": 21.9}, "HSE06 against r²SCAN+rVV10": {"on_each_member's_sign": {"agree": 3, "disagree": 0}, "on_each_pair's_order": {"agree": 1, "disagree": 1, "too_close_to_tell": 1}, "mean_difference": 45.5, "mean_absolute_difference_as_percent_of_the_mean_size": 19.1, "mean_absolute_difference_in_changes_between_members_as_percent_of_their_mean_size": 97.1}}}, {"quantity": "the barrier on the lowest free path found, in meV per formula unit", "methods_and_checks": ["DFT, from structures that the learned potential PET-MAD proposed. Each semilocal functional has its own relaxations, and any other method is a single point on those of r²SCAN+rVV10. A film is a bulk cell, strained from its own composition's stress-free wurtzite phase. A barrier is its top over the starting state, so it leaves out the larger climb from any lower structure on the way. On a free path the rows of atoms needn't reverse in step, so its barrier depends on the cell's size. The main method is r²SCAN+rVV10. The other methods have only the saddle that is highest in the main one. Barriers have no measured values. The nearest checks against measurements follow, for r²SCAN+rVV10. The steepest slope of a uniform reversal's energy against its polarisation, in stress-free cells, against alloy films' coercive fields: 4.0 times as large on 9 values (mark 50%). This missed our marks. In clamped AlScN it's 6 times. Films switch by nuclei and moving walls. That slope's relative changes, against those of coercive fields: the changes are 39% off; 12 of 14 go the right way. This met our marks."], "members": [{"member": "n = 0 (Zn48O48)", "r²SCAN+rVV10": 69.5, "r²SCAN": 63.7, "PBEsol": 61.4, "LDA": 69.4, "HSE06": 60.4}, {"member": "n = 4 (Zn44Cd4O48)", "r²SCAN+rVV10": 64.9, "r²SCAN": 59.2, "PBEsol": 57.2, "LDA": 64.7, "HSE06": 56.0}, {"member": "n = 12 (Zn36Cd12O48)", "r²SCAN+rVV10": 60.1, "r²SCAN": 54.3, "PBEsol": 52.2, "LDA": 59.6, "HSE06": 50.8}], "agreement": {"margin": 2.0, "all methods": {"on_each_member's_sign": {"agree": 3, "disagree": 0}, "on_each_pair's_order": {"agree": 3, "disagree": 0}}, "r²SCAN against r²SCAN+rVV10": {"on_each_member's_sign": {"agree": 3, "disagree": 0}, "on_each_pair's_order": {"agree": 3, "disagree": 0}, "mean_difference": -5.77, "mean_absolute_difference_as_percent_of_the_mean_size": 8.9, "mean_absolute_difference_in_changes_between_members_as_percent_of_their_mean_size": 1.1}, "PBEsol against r²SCAN+rVV10": {"on_each_member's_sign": {"agree": 3, "disagree": 0}, "on_each_pair's_order": {"agree": 3, "disagree": 0}, "mean_difference": -7.9, "mean_absolute_difference_as_percent_of_the_mean_size": 12.2, "mean_absolute_difference_in_changes_between_members_as_percent_of_their_mean_size": 4.3}, "LDA against r²SCAN+rVV10": {"on_each_member's_sign": {"agree": 3, "disagree": 0}, "on_each_pair's_order": {"agree": 3, "disagree": 0}, "mean_difference": -0.267, "mean_absolute_difference_as_percent_of_the_mean_size": 0.4, "mean_absolute_difference_in_changes_between_members_as_percent_of_their_mean_size": 4.3}, "HSE06 against r²SCAN+rVV10": {"on_each_member's_sign": {"agree": 3, "disagree": 0}, "on_each_pair's_order": {"agree": 3, "disagree": 0}, "mean_difference": -9.1, "mean_absolute_difference_as_percent_of_the_mean_size": 14.0, "mean_absolute_difference_in_changes_between_members_as_percent_of_their_mean_size": 4.3}}}, {"quantity": "the polarisation that reverses by the layered hexagonal structure, in μC/cm²", "methods_and_checks": ["DFT, from structures that the learned potential PET-MAD proposed. Each semilocal functional has its own relaxations, and any other method is a single point on those of r²SCAN+rVV10. A film is a bulk cell, strained from its own composition's stress-free wurtzite phase. The nearest checks against measurements follow, for r²SCAN+rVV10. The polarisation, against the remanent one of AlScN, AlBN, AlYN, AlGdN, GaScN and ZnMgO films: 7% off on 15 values (mark 10%); the changes are 37% off; 6 of 6 go the right way. This met our marks."], "members": [{"member": "n = 0 (Zn48O48)", "r²SCAN+rVV10": 85.5, "r²SCAN": 84.9, "PBEsol": 85.6, "LDA": 88.1}, {"member": "n = 4 (Zn44Cd4O48)", "r²SCAN+rVV10": 83.3, "r²SCAN": 82.8, "PBEsol": 83.6, "LDA": 86.1}, {"member": "n = 12 (Zn36Cd12O48)", "r²SCAN+rVV10": 79.1, "r²SCAN": 78.6, "PBEsol": 79.6, "LDA": 82.0}], "agreement": {"margin": 0.3, "all methods": {"on_each_member's_sign": {"agree": 3, "disagree": 0}, "on_each_pair's_order": {"agree": 3, "disagree": 0}}, "r²SCAN against r²SCAN+rVV10": {"on_each_member's_sign": {"agree": 3, "disagree": 0}, "on_each_pair's_order": {"agree": 3, "disagree": 0}, "mean_difference": -0.533, "mean_absolute_difference_as_percent_of_the_mean_size": 0.6, "mean_absolute_difference_in_changes_between_members_as_percent_of_their_mean_size": 1.6}, "PBEsol against r²SCAN+rVV10": {"on_each_member's_sign": {"agree": 3, "disagree": 0}, "on_each_pair's_order": {"agree": 3, "disagree": 0}, "mean_difference": 0.3, "mean_absolute_difference_as_percent_of_the_mean_size": 0.4, "mean_absolute_difference_in_changes_between_members_as_percent_of_their_mean_size": 6.3}, "LDA against r²SCAN+rVV10": {"on_each_member's_sign": {"agree": 3, "disagree": 0}, "on_each_pair's_order": {"agree": 3, "disagree": 0}, "mean_difference": 2.77, "mean_absolute_difference_as_percent_of_the_mean_size": 3.3, "mean_absolute_difference_in_changes_between_members_as_percent_of_their_mean_size": 4.7}}}]}